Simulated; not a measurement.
{"formula": "Nb2O5", "space_group": "C2", "property": "spin–orbit splittings at the band edges", "method": {"name": "r²SCAN with spin–orbit coupling", "program": "dft", "known_error": "In our tests on 11 semiconductors with no atom heavier than tellurium, r²SCAN's split-off energies were typically 5% under the measured ones (in Carrier and Wei, arXiv:cond-mat/0403409), while its gaps are usually too narrow, and its spin splittings have had only one test against measurement (Sakano et al., arXiv:1205.3005)."}, "notes": ["The bands, and so the gap, were made self-consistent with spin–orbit coupling, with no atom moved.", "Coordinates of k are in the reciprocal axes of the conventional cell.", "The remaining notes are on the crystal's structure and ground state.", "The gap in r²SCAN is typically 20 to 30% too narrow, by our tests."], "caution": "The crystal's structure or ground state is in some doubt; see the notes after the results.", "values": {"r²SCAN_gap_without_the_coupling_eV": 2.3, "r²SCAN_gap_with_the_coupling_eV": 2.3, "valence_top_at": "Γ", "conduction_bottom_at": "near k = (0.51, 0.49, −0.01)", "valence_spin_splitting_meV": 0, "valence_spin_splitting_coefficient_α_eV_Å": "under 0.05", "conduction_spin_splitting_meV": 1, "conduction_spin_splitting_coefficient_α_eV_Å": 0.06}, "measured": ["Measured on Nb2O5 (phase not stated): band gap 3.4 eV (n-type).", "Measured on Nb2O5 (U3O8 type): band gap 3.3 eV.", "Measured on Nb2O5 (phase not stated): band gap 3.4 eV (approximate)."], "structure": {"cell": {"a": 6.09, "b": 5.152, "c": 5.763, "beta": 118.44}, "sites": [["Nb", "4c", 0.1907, 0, 0.7944], ["O", "2a", 0, 0.242, 0], ["O", "4c", 0.0766, 0.6739, 0.853], ["O", "4c", 0.1758, 0.0225, 0.4634]], "relaxed_in": "r²SCAN", "starting_structure": "a calculated one from the Materials Project"}, "ground_state": {"method": "r²SCAN", "program": "dft", "energy_above_hull_meV_per_atom": 354, "magnetic_order": "none"}, "notes_on_the_results": {"notes": ["Without the coupling, neither edge is a threefold level that lies clear of the other bands, so no split-off energy is given.", "Spins at the valence edge: the band's two branches lie within 1 meV of each other. Near Γ they have no splitting that is linear in k, or one with a coefficient under 0.05 eV Å.", "Spins at the conduction edge: the band's two branches lie within 1 meV of each other. Near the zone-boundary point k = (0.5, 0.5, 0) they part by 2αk, with a linear coefficient α of 0.06 eV Å roughly across [1 2 −3] and next to nothing along it. The spins mix Rashba's pattern with a radial one. Their component along any one axis makes up at most 82% of their squared length, with each direction of k weighted by its splitting squared.", "The remaining notes are on the crystal's structure and ground state.", "The crystal lies 354 meV per atom above another structure of this formula, a measured one (COD 1528678) in space group C2/c."]}, "run_times": {"this_property": ["r²SCAN+SOC single point with band energies (7 atoms, 120 k-points, with a search for the band edges): 38 s on 16 vCPUs (AMD EPYC)."]}}